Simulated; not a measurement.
{"formula": "Cs2RbInSb2", "space_group": "Ibam", "property": "electric field gradients and quadrupole couplings", "method": {"name": "r²SCAN+rVV10", "program": "dft", "known_error": "In our tests on 74 crystals, 83 quadrupole couplings of various elements lay typically 10% from the measured ones, and within 25% four times in five, though small ones can be far off."}, "notes": ["The gradients are for atoms at rest. Vzz is the tensor's principal value of largest size. A coupling is the size of eQVzz/h, for the isotope's tabulated quadrupole moment Q (Stone, IAEA, INDC(NDS)-0833, 2021).", "Spin–orbit coupling is left out, which can move the gradients at and beside In and Sb. In our tests it moved some heavy elements' by next to nothing, and Bi's in Bi₂Se₃ by over half.", "The remaining notes are on the crystal's structure and ground state.", "Without spin–orbit coupling, a narrow gap in r²SCAN+rVV10 of a compound of Sb, Te, Hg or Tl can be too wide as well as too narrow."], "values": {"sites": {"Cs": {"Vzz_1e21_V_per_m2": -8.25, "asymmetry": 0.58, "isotope": "133Cs", "quadrupole_coupling_size_MHz": 0.684, "highest_NQR_line_MHz": 0.141}, "Rb": {"Vzz_1e21_V_per_m2": -6.25, "asymmetry": 0.56, "isotope": "87Rb", "quadrupole_coupling_size_MHz": 20.2, "highest_NQR_line_MHz": 10.6}, "In": {"Vzz_1e21_V_per_m2": -0.38, "asymmetry": 0.05, "isotope": "115In", "quadrupole_coupling_size_MHz": 7.03, "highest_NQR_line_MHz": 1.17}, "Sb": {"Vzz_1e21_V_per_m2": -26.3, "asymmetry": 0.17, "Vzz_axis": "at 89° to its shortest bond (to In)", "isotope": "121Sb", "quadrupole_coupling_size_MHz": 346, "highest_NQR_line_MHz": 103}}}, "structure": {"cell": {"a": 8.365, "b": 16.575, "c": 7.602}, "sites": [["Cs", "8j", 0.2383, 0.3291, 0], ["Rb", "4a", 0, 0, 0.25], ["In", "4b", 0.5, 0, 0.25], ["Sb", "8j", 0.1872, 0.5955, 0]], "relaxed_in": "r²SCAN+rVV10", "starting_structure": "a calculated one from the Alexandria database"}, "ground_state": {"method": "r²SCAN+rVV10", "program": "dft", "energy_above_hull_meV_per_atom": 0, "magnetic_order": "none"}, "notes_on_the_results": {"notes": ["By Löwdin's projections, Sb's p orbital along the axis of Vzz holds 1.53 electrons, and the two across it 1.20 each on average. These counts move charge from anions to cations, so they compare only between sites with like neighbours, and to about 0.03 electron. In our tests such counts followed large changes of a gradient, but not always those of about 10%."]}, "run_times": {"this_property": ["r²SCAN+rVV10 single point with electric field gradients (12 atoms, 75 k-points): 46 s on 4 vCPUs (Intel Xeon).", "r²SCAN+rVV10 single point (12 atoms, 75 k-points): 71 s on 4 vCPUs (Intel Xeon).", "Together these used 7.8 vCPU-minutes."]}}